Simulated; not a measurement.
{"series": "Reduction of M(IV) with 1 × fluoride, at a net charge of 0, to M(III), with no proton", "what_changes": "the element M", "about": "These values are gathered from the members' own records, and the series may have further members that aren't given here. A pair of members is compared in the methods that have both. The methods disagree on it if two put it in opposite orders, each by more than any stated margin, and it's otherwise too close to tell if one is within that margin. Signs are counted likewise. A percentage is null where the mean size is within the margin. Agreement between methods doesn't show that they're right.", "quantities": [{"quantity": "standard potential against the hydrogen electrode, in V, with 12 outer waters", "methods_and_checks": ["Single points in def2-TZVPD and SMD water, with any CCSD(T) in a local approximation (DLPNO) and near its basis limit, on B3LYP-D4's structures and vibrations of the lowest forms that a learned potential proposed, at 25 °C. Any CCSD(T) has ωB97M-V's outer waters. All methods share their arrangements, which scatter by about 6 kJ/mol a solute, so small differences between members may be chance. Against 76 potentials that were measured, or follow from measured constants, ωB97M-V's values with 12 outer waters were 0.20 V off on average (34% of their mean size), with a mean error of +0.12. The other methods' average misses were: PBE0-D3(BJ) 0.19, r²SCAN-D4 0.31, CCSD(T) 0.08 (on 12). Between like-charged cases that differ only in the ion or the ligand, the 104 changes were off by 35% of their measured mean size, and 96% of the 83 of 0.2 V or more had the right sign. Within one oxidation state, the 46 changes were off by 14% of their measured mean size, and 100% of the 35 of 0.2 V or more had the right sign. The check of ωB97M-V, whose marks were 0.3 V, 50% and 85%, was passed."], "members": [{"member": "Ti", "note": "[TiF(OH)₃(H₂O)₂] + e⁻ ⇌ [TiF(OH)₃(H₂O)₂]⁻.", "ωB97M-V": -0.63, "PBE0-D3(BJ)": -0.73, "r²SCAN-D4": -1.22}, {"member": "V", "note": "[VOF(OH)(H₂O)₃] + e⁻ ⇌ [VF(OH)₃(H₂O)₂]⁻. Its record lists a doubt.", "ωB97M-V": 0.05, "PBE0-D3(BJ)": 0.02, "r²SCAN-D4": -0.39}, {"member": "Mo", "note": "[MoF(OH)₃(H₂O)₂] + e⁻ ⇌ [MoF(OH)₃(H₂O)₂]⁻.", "ωB97M-V": -0.33, "PBE0-D3(BJ)": -0.36, "r²SCAN-D4": -0.56}, {"member": "Ru", "note": "[RuF(OH)₃(H₂O)₂] + e⁻ ⇌ [RuF(OH)₃(H₂O)₂]⁻.", "ωB97M-V": 0.49, "PBE0-D3(BJ)": 0.27, "r²SCAN-D4": -0.1}], "agreement": {"margin": 0.05, "all methods": {"on_each_member's_sign": {"agree": 2, "disagree": 1, "too_close_to_tell": 1}, "on_each_pair's_order": {"agree": 6, "disagree": 0}}, "PBE0-D3(BJ) against ωB97M-V": {"on_each_member's_sign": {"agree": 3, "disagree": 0, "too_close_to_tell": 1}, "on_each_pair's_order": {"agree": 6, "disagree": 0}, "mean_difference": -0.095, "mean_absolute_difference_as_percent_of_the_mean_size": 25.3, "mean_absolute_difference_in_changes_between_members_as_percent_of_their_mean_size": 17.1}, "r²SCAN-D4 against ωB97M-V": {"on_each_member's_sign": {"agree": 2, "disagree": 1, "too_close_to_tell": 1}, "on_each_pair's_order": {"agree": 6, "disagree": 0}, "mean_difference": -0.463, "mean_absolute_difference_as_percent_of_the_mean_size": 123.3, "mean_absolute_difference_in_changes_between_members_as_percent_of_their_mean_size": 32.9}}}, {"quantity": "standard potential against the hydrogen electrode, in V, with no outer waters", "methods_and_checks": ["Single points in def2-TZVPD and SMD water, with any CCSD(T) in a local approximation (DLPNO) and near its basis limit, on B3LYP-D4's structures and vibrations of the lowest forms that a learned potential proposed, at 25 °C. Each species' form was chosen by ωB97M-V, allowing for outer waters, and so needn't be its lowest without them, or in another method. Against 76 potentials that were measured, or follow from measured constants, ωB97M-V's values with no outer waters were 0.47 V off on average (83% of their mean size), with a mean error of +0.43. The other methods' average misses were: PBE0-D3(BJ) 0.36, r²SCAN-D4 0.27, LC-ωPBE-D3(BJ) 0.44, CCSD(T) 0.29 (on 12). Between like-charged cases that differ only in the ion or the ligand, the 104 changes were off by 29% of their measured mean size, and 99% of the 83 of 0.2 V or more had the right sign. Within one oxidation state, the 46 changes were off by 18% of their measured mean size, and 100% of the 35 of 0.2 V or more had the right sign. The check of ωB97M-V, whose marks were 0.3 V, 50% and 85%, was missed."], "members": [{"member": "Ti", "note": "[TiF(OH)₃(H₂O)₂] + e⁻ ⇌ [TiF(OH)₃(H₂O)₂]⁻.", "ωB97M-V": -0.85, "PBE0-D3(BJ)": -1.17, "r²SCAN-D4": -1.6, "LC-ωPBE-D3(BJ)": -0.93}, {"member": "V", "note": "[VOF(OH)(H₂O)₃] + e⁻ ⇌ [VF(OH)₃(H₂O)]⁻ + H₂O. Its record lists a doubt.", "ωB97M-V": 0.13, "PBE0-D3(BJ)": -0.08, "r²SCAN-D4": -0.49, "LC-ωPBE-D3(BJ)": -0.01}, {"member": "Mo", "note": "[MoF(OH)₃(H₂O)₂] + e⁻ ⇌ [MoF(OH)₃(H₂O)₂]⁻.", "ωB97M-V": -0.84, "PBE0-D3(BJ)": -1.12, "r²SCAN-D4": -1.33, "LC-ωPBE-D3(BJ)": -0.96}, {"member": "Ru", "note": "[RuF(OH)₃(H₂O)₂] + e⁻ ⇌ [RuF(OH)₃(H₂O)₂]⁻.", "ωB97M-V": 0.17, "PBE0-D3(BJ)": -0.3, "r²SCAN-D4": -0.67, "LC-ωPBE-D3(BJ)": -0.1}], "agreement": {"margin": 0.05, "all methods": {"on_each_member's_sign": {"agree": 2, "disagree": 2}, "on_each_pair's_order": {"agree": 4, "disagree": 0, "too_close_to_tell": 2}}, "PBE0-D3(BJ) against ωB97M-V": {"on_each_member's_sign": {"agree": 2, "disagree": 2}, "on_each_pair's_order": {"agree": 4, "disagree": 0, "too_close_to_tell": 2}, "mean_difference": -0.32, "mean_absolute_difference_as_percent_of_the_mean_size": 64.3, "mean_absolute_difference_in_changes_between_members_as_percent_of_their_mean_size": 20.3}, "r²SCAN-D4 against ωB97M-V": {"on_each_member's_sign": {"agree": 2, "disagree": 2}, "on_each_pair's_order": {"agree": 4, "disagree": 0, "too_close_to_tell": 2}, "mean_difference": -0.675, "mean_absolute_difference_as_percent_of_the_mean_size": 135.7, "mean_absolute_difference_in_changes_between_members_as_percent_of_their_mean_size": 29.3}, "LC-ωPBE-D3(BJ) against ωB97M-V": {"on_each_member's_sign": {"agree": 2, "disagree": 1, "too_close_to_tell": 1}, "on_each_pair's_order": {"agree": 4, "disagree": 0, "too_close_to_tell": 2}, "mean_difference": -0.153, "mean_absolute_difference_as_percent_of_the_mean_size": 30.7, "mean_absolute_difference_in_changes_between_members_as_percent_of_their_mean_size": 14.6}}}]}